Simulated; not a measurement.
{"formula": "Sr3Pd3Ga8", "space_group": "Immm", "property": "plasma frequency and Fermi velocity", "method": {"name": "r²SCAN", "program": "The DFT code and BoltzTraP2 26.3.1", "known_error": "In our tests on 28 metals, its plasma frequencies missed the measured ones by 13% in the median and were mostly too high, most of all in the magnets Fe and FeSn, at 1.7 and 2.6 times the measured."}, "notes": ["BoltzTraP2 interpolated the bands from 2392 irreducible k-points. The sums over the Fermi surface are at 300 K, without spin–orbit coupling. The plasma frequency is Drude's, unscreened. All electrons are taken to have one mean free path λ, which isn't calculated. Correlations that make electrons heavier are left out."], "structure": {"cell": {"a": 4.349, "b": 10.251, "c": 12.667}, "sites": [["Sr", "2a", 0, 0, 0], ["Sr", "4i", 0, 0, 0.3216], ["Pd", "2d", 0.5, 0, 0.5], ["Pd", "4h", 0, 0.2352, 0.5], ["Ga", "8l", 0, 0.2828, 0.1191], ["Ga", "8l", 0, 0.3551, 0.3231]], "relaxed_in": "r²SCAN", "starting_structure": "a calculated one from the Alexandria database"}, "values": {"plasma_frequency_eV": 3.53, "rms_fermi_velocity_1e5_m_per_s": 6.18, "resistivity_times_mean_free_path_1e-16_ohm_m2": 25.5, "lowest_plasma_frequency_eV": 3.24, "highest_plasma_frequency_eV": 4.0, "resistivity_times_mean_free_path_along_best_axis_1e-16_ohm_m2": 18.3, "resistivity_times_mean_free_path_along_worst_axis_1e-16_ohm_m2": 32.3}, "ground_state": {"method": "r²SCAN", "program": "dft", "energy_above_hull_meV_per_atom": 55, "magnetic_order": "none"}, "notes_on_the_results": {"notes": ["The plasma frequency is 4.00 eV along a, 3.29 along b and 3.24 along c, with a root mean square of 3.53. On their own k-mesh, these sums have 0.25 states per eV and atom at the Fermi level.", "The resistivity times λ is 18.3 × 10⁻¹⁶ Ω m² along a, 31.4 along c and 32.3 along b, with a harmonic mean of 25.5."]}, "run_times": {"this_property": ["r²SCAN single point with band energies, 10 runs (14 atoms, 160 k-points): from 14 s (bands at 350 k-points) to 1.9 min (bands at 1,196 k-points) on 16 vCPUs, summing to 7.1 min.", "BoltzTraP2, band interpolation and Boltzmann transport, 5 runs (14 atoms, 7 bands): from 4 s (54 irreducible k-points) to 30 s (2,392 irreducible k-points) on 4 vCPUs (AMD EPYC), summing to 51 s.", "Together these used 1.9 vCPU-hours."]}}